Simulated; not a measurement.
{"material": "amorphous SiO₂/largely crystalline HfO₂ with an oxide layer of U, at 3.6×10¹⁴ cations/cm²", "family": "thinner and thicker dipole layers between amorphous silica and largely crystalline hafnia", "design": {"dopant": "U", "codopant": null, "share": 50, "cations": 4}, "added_cations_1e14_per_cm2": {"U": 3.63}, "method": "Learned potentials made this structure. NEP89 quenched the two films, and PET-MAD relaxed them, and then, with every mass set to 25 u, melted the middle of the stack at 5000 K, held it at 3200 K for 4.5 ps, cooled it to 1400 K in 9 ps and then to 100 K, and relaxed it. r²SCAN at 500 eV (PAW, Γ point, dipole correction) then relaxed it for up to 12 steps, towards 0.12 eV/Å. Atoms tagged 0 stayed where the potentials put them, and those tagged 2 moved as one body. The undoped stacks' and crystalline oxides' values were calculated beforehand in the DFT code, with the same PAW files. A threshold shift is the vacuum step of a blank, which is the same stack with a layer of HfO₂, less this stack's. The blank's layer has as many cations as this one. What HSE06 adds to the blank is taken from a blank with eight. No cell was tested for whether bonds still join the silica to the hafnia.", "check_against_measurements": "At this dose the method failed its check. With La, Al and Y, mean shifts from the blank were 0.165 V off, where predicting no shift gives 0.166, though the three came out in the measured order. From the stack with no layer, which wasn't the check's zero, they were 0.05 V off. The measured values were interpolated or scaled from other doses, and the other elements and quantities are unchecked at this one. No measured shift was compared for U.", "limits": "There is no silicon channel, gate metal or fixed charge, and the layer was put at the interface by hand. The potentials have no explicit long-range electrostatics. PET-MAD's energies favour large dipoles more than r²SCAN's do, so it probably exaggerates differences between layers. The slab's free faces can set its gap. The melt's height is fixed by an assumed volume for each oxide, which the added thickness mostly repeats.", "note": "This is one small glass. Its step scatters from glass to glass by 0.6 to 1.2 V, depending on the layer, so only the mean of many is a prediction. A state's shares are as the DFT code divides it among the atoms, and another division would give other shares.", "zero_of_the_shifts": "The blank only adds HfO₂ to HfO₂, which should shift nothing, yet its vacuum step lies 0.21 ± 0.05 V from that of the stack with no layer, for an unknown cause. So the zero of these shifts is unsure by about that much, and those from the blank were mostly more negative than the measured ones.", "threshold_shift_of_all_cells_V": {"mean": -0.295, "standard_error": 0.068, "cells": 122, "mean_from_the_stack_with_no_layer": -0.094}, "r2SCAN": {"vacuum_step_hafnia_less_silica_eV": -2.48, "slab_gap_eV": 1.091, "highest_filled_state_shares": {"O": 0.97, "Si": 0.03, "Hf": 0.0, "U": 0.0}, "lowest_empty_state_shares": {"O": 0.15, "Si": 0.0, "Hf": 0.01, "U": 0.84}, "threshold_shift_V": 2.155, "largest_force_left_eV_per_angstrom": 0.13, "dopants": {"U": {"effective_coordination_number": 4.8, "oxygen_bond_angstrom": 2.034, "share_of_its_oxygens_on_Si": 0.23, "share_of_its_oxygens_on_Hf": 0.68}}, "Si_O_Si_bridges": 42, "oxygens_on_one_Si": 12, "O_O_bonds": 0}, "structure_from_the_learned_potentials": {"cell_angstrom": [10.5, 10.5, 29.0], "elements": "O Si O O O O Si O O O Si O O O Si O O Si O Si O Si O O O Si O Si Si O Si Si O O O O Si O O O O O Si O O O O O Si Si Si Si O O O O O O O O Si O O Si Si Si O O Si O Si O Hf O O O Hf Hf Hf O O O Hf Hf O O O Hf Hf O O Hf O O O O Hf O O Hf Hf Hf O O O O O O Hf O Hf O O O O O Hf O Hf Hf O Hf O Hf O O O O O O Hf O Hf O O O O O Hf Hf O O O O O O U O U O O O O O U O O U O O", "tags": "1010111101100101101110101000101111011100001000010010101001000001011011002222222111221221121211111221122211222111212121212121212122112212121112111111111111111111", "positions_angstrom": [[7.23, 2.613, 19.674], [9.276, 6.598, 8.928], [1.225, 10.207, 10.368], [2.996, 5.014, 5.211], [8.004, 2.345, 11.071], [6.93, 5.612, 10.314], [10.45, 2.111, 12.411], [10.479, 0.503, 12.609], [1.563, 6.036, 6.942], [9.333, 6.232, 10.495], [10.345, 10.056, 11.265], [9.256, 2.443, 7.496], [2.486, 1.594, 8.936], [5.351, 8.78, 12.457], [8.118, 1.306, 7.385], [8.965, 10.453, 10.472], [3.201, 4.277, 13.432], [5.619, 5.34, 8.482], [3.703, 0.087, 11.471], [2.786, 9.692, 10.466], [5.111, 0.563, 13.605], [3.418, 9.474, 7.465], [1.227, 2.96, 13.056], [8.483, 7.932, 8.41], [6.079, 9.61, 16.314], [4.455, 5.193, 5.914], [5.246, 6.572, 5.552], [1.819, 4.564, 6.279], [5.163, 10.364, 12.154], [4.248, 5.209, 7.572], [1.984, 8.847, 15.625], [1.516, 2.667, 9.797], [1.306, 5.53, 12.124], [9.193, 2.772, 13.154], [0.328, 7.123, 8.875], [8.101, 4.818, 12.453], [6.148, 7.455, 12.836], [2.49, 3.542, 10.783], [0.644, 3.569, 8.783], [4.739, 2.2, 7.628], [10.146, 8.079, 6.5], [4.772, 8.794, 6.889], [8.061, 6.034, 11.41], [6.522, 4.073, 7.963], [7.016, 1.912, 6.351], [3.622, 9.763, 9.068], [6.17, 6.789, 8.01], [6.363, 0.314, 11.145], [5.922, 2.996, 6.872], [5.887, 7.631, 6.637], [7.647, 0.942, 10.369], [8.675, 8.676, 6.984], [9.45, 6.916, 14.409], [8.685, 10.321, 7.033], [0.317, 2.21, 10.814], [0.257, 4.085, 6.176], [2.465, 3.141, 6.8], [7.593, 7.422, 12.073], [2.119, 8.528, 7.318], [7.323, 1.287, 8.799], [10.026, 3.853, 7.629], [3.101, 0.407, 6.732], [5.366, 3.873, 5.612], [5.591, 5.06, 11.165], [0.922, 7.451, 7.381], [7.514, 3.238, 12.362], [5.961, 3.63, 11.742], [9.201, 5.213, 8.029], [2.138, 4.157, 12.24], [4.688, 5.122, 9.849], [3.167, 1.871, 7.48], [7.318, 8.254, 6.146], [9.849, 2.366, 22.259], [8.494, 9.37, 23.72], [3.244, 5.866, 23.73], [8.494, 5.865, 23.721], [9.862, 5.865, 22.252], [7.192, 4.113, 23.358], [9.862, 9.367, 22.251], [9.687, 5.898, 20.16], [1.534, 7.801, 16.85], [4.361, 9.392, 20.019], [1.947, 7.615, 23.359], [7.199, 7.616, 23.351], [2.203, 4.92, 16.273], [8.436, 0.63, 21.769], [6.044, 2.368, 23.787], [0.131, 2.378, 17.642], [5.611, 5.858, 18.53], [3.186, 4.108, 21.778], [1.59, 6.481, 19.167], [1.939, 0.618, 23.367], [1.771, 8.177, 14.184], [9.444, 9.394, 20.082], [7.407, 5.572, 19.324], [8.695, 3.075, 17.623], [2.19, 3.434, 14.998], [0.792, 2.366, 23.789], [5.715, 4.113, 21.975], [8.382, 0.859, 19.722], [3.09, 0.591, 19.623], [4.61, 5.866, 22.257], [0.466, 4.113, 21.976], [6.054, 5.871, 23.779], [3.429, 9.529, 15.78], [1.504, 1.072, 18.492], [3.198, 7.618, 21.775], [5.714, 0.62, 21.975], [4.597, 2.367, 22.266], [4.269, 0.557, 17.932], [4.686, 0.653, 15.493], [4.458, 6.036, 20.153], [6.055, 9.364, 23.781], [6.524, 7.325, 14.402], [5.724, 7.618, 21.963], [9.497, 0.575, 18.027], [7.192, 0.619, 23.358], [9.52, 5.817, 16.909], [4.609, 9.368, 22.259], [0.94, 5.798, 17.444], [3.235, 2.369, 23.747], [3.078, 7.506, 19.714], [8.436, 4.107, 21.77], [8.838, 4.097, 19.484], [0.802, 5.869, 23.783], [1.876, 9.249, 19.473], [3.243, 9.369, 23.731], [0.376, 2.806, 15.769], [0.466, 0.62, 21.976], [3.184, 0.63, 21.78], [5.661, 2.254, 18.426], [0.369, 4.112, 18.531], [1.941, 4.113, 23.366], [8.486, 2.368, 23.738], [6.631, 8.022, 19.283], [0.476, 7.617, 21.966], [4.342, 2.113, 20.023], [8.449, 7.618, 21.765], [8.516, 7.44, 19.646], [1.358, 7.486, 12.38], [6.085, 1.877, 16.44], [0.802, 9.363, 23.782], [6.742, 6.718, 16.946], [8.59, 0.925, 15.462], [3.294, 2.02, 15.628], [5.19, 4.094, 17.945], [8.075, 2.63, 15.399], [2.658, 8.206, 11.126], [5.506, 9.228, 18.076], [6.705, 0.273, 18.823], [9.312, 8.149, 17.867], [6.886, 2.572, 13.722], [0.852, 9.989, 16.135], [10.334, 8.536, 11.798], [8.138, 6.701, 15.632], [9.755, 2.317, 20.127], [7.665, 4.464, 15.406], [0.34, 9.501, 18.058], [5.273, 6.18, 12.303], [4.266, 7.474, 18.015]]}, "structure_after_r2SCAN": {"cell_angstrom": [10.5, 10.5, 29.0], "elements": "O Si O O O O Si O O O Si O O O Si O O Si O Si O Si O O O Si O Si Si O Si Si O O O O Si O O O O O Si O O O O O Si Si Si Si O O O O O O O O Si O O Si Si Si O O Si O Si O Hf O O O Hf Hf Hf O O O Hf Hf O O O Hf Hf O O Hf O O O O Hf O O Hf Hf Hf O O O O O O Hf O Hf O O O O O Hf O Hf Hf O Hf O Hf O O O O O O Hf O Hf O O O O O Hf Hf O O O O O O U O U O O O O O U O O U O O", "tags": "1010111101100101101110101000101111011100001000010010101001000001011011002222222111221221121211111221122211222111212121212121212122112212121112111111111111111111", "positions_angstrom": [[8.001, 2.396, 19.755], [9.276, 6.598, 8.928], [1.292, 10.192, 10.35], [2.996, 5.014, 5.211], [7.961, 2.268, 11.21], [6.934, 5.454, 10.312], [10.773, 2.051, 12.483], [10.643, 0.447, 12.601], [1.563, 6.036, 6.942], [9.362, 6.14, 10.478], [10.422, 10.043, 11.238], [9.256, 2.443, 7.496], [2.486, 1.594, 8.936], [5.514, 8.756, 12.662], [8.118, 1.306, 7.385], [9.06, 10.511, 10.454], [3.496, 4.306, 13.269], [5.619, 5.34, 8.482], [3.774, -0.095, 11.52], [2.816, 9.59, 10.472], [5.355, 0.664, 13.465], [3.418, 9.474, 7.465], [1.666, 2.785, 13.026], [8.483, 7.932, 8.41], [6.598, 9.501, 16.055], [4.455, 5.193, 5.914], [5.246, 6.572, 5.552], [1.819, 4.564, 6.279], [5.27, 10.274, 12.129], [4.248, 5.209, 7.572], [2.526, 8.775, 15.434], [1.564, 2.694, 9.773], [1.38, 5.401, 12.153], [9.683, 2.787, 13.386], [0.328, 7.123, 8.875], [8.082, 4.695, 12.44], [6.27, 7.376, 12.848], [2.612, 3.562, 10.684], [0.644, 3.569, 8.783], [4.739, 2.2, 7.628], [10.146, 8.079, 6.5], [4.772, 8.794, 6.889], [8.087, 5.91, 11.37], [6.522, 4.073, 7.963], [7.016, 1.912, 6.351], [3.622, 9.763, 9.068], [6.17, 6.789, 8.01], [6.421, 0.146, 11.041], [5.922, 2.996, 6.872], [5.887, 7.631, 6.637], [7.687, 0.904, 10.359], [8.675, 8.676, 6.984], [9.791, 6.76, 13.724], [8.685, 10.321, 7.033], [0.431, 2.251, 10.871], [0.257, 4.085, 6.176], [2.465, 3.141, 6.8], [7.625, 7.336, 11.956], [2.119, 8.528, 7.318], [7.323, 1.287, 8.799], [10.026, 3.853, 7.629], [3.101, 0.407, 6.732], [5.366, 3.873, 5.612], [5.534, 5.072, 11.154], [0.922, 7.451, 7.381], [7.282, 3.229, 12.32], [5.788, 3.61, 11.768], [9.201, 5.213, 8.029], [2.335, 4.111, 12.176], [4.655, 5.202, 9.845], [3.167, 1.871, 7.48], [7.318, 8.254, 6.146], [10.755, 2.172, 22.174], [9.4, 9.176, 23.634], [4.149, 5.672, 23.644], [9.399, 5.672, 23.636], [10.767, 5.671, 22.167], [8.098, 3.92, 23.273], [10.767, 9.173, 22.165], [10.526, 5.686, 20.112], [2.395, 7.78, 16.773], [5.231, 9.22, 19.925], [2.853, 7.422, 23.274], [8.104, 7.423, 23.265], [2.73, 4.89, 16.146], [9.341, 0.436, 21.684], [6.95, 2.174, 23.702], [0.811, 2.217, 17.594], [6.484, 5.731, 18.329], [4.091, 3.915, 21.693], [2.553, 6.257, 19.002], [2.845, 0.424, 23.281], [2.046, 8.05, 14.099], [10.33, 9.231, 19.988], [8.273, 5.471, 19.151], [9.317, 2.715, 17.638], [2.718, 3.377, 14.9], [1.697, 2.172, 23.703], [6.62, 3.92, 21.889], [9.193, 0.707, 19.645], [3.979, 0.379, 19.534], [5.515, 5.673, 22.171], [1.371, 3.92, 21.891], [6.959, 5.678, 23.694], [3.902, 9.579, 15.448], [2.291, 0.844, 18.401], [4.104, 7.424, 21.69], [6.619, 0.426, 21.889], [5.503, 2.174, 22.18], [5.078, 0.331, 17.825], [5.198, 0.658, 15.392], [5.423, 5.89, 20.021], [6.96, 9.171, 23.695], [6.837, 7.048, 14.347], [6.63, 7.424, 21.877], [10.3, 0.326, 17.952], [8.098, 0.425, 23.273], [10.336, 5.913, 16.164], [5.514, 9.174, 22.173], [1.546, 5.818, 17.332], [4.141, 2.175, 23.662], [3.993, 7.314, 19.614], [9.342, 3.913, 21.685], [9.564, 3.909, 19.472], [1.708, 5.676, 23.698], [2.732, 9.061, 19.463], [4.149, 9.175, 23.645], [1.01, 2.599, 15.741], [1.371, 0.427, 21.89], [4.09, 0.436, 21.695], [6.51, 2.077, 18.35], [0.854, 4.09, 18.287], [2.846, 3.92, 23.28], [9.392, 2.174, 23.653], [7.557, 8.05, 19.256], [1.382, 7.423, 21.881], [5.191, 1.922, 19.919], [9.355, 7.425, 21.68], [9.401, 7.251, 19.604], [1.291, 7.37, 12.38], [6.738, 1.751, 16.337], [1.707, 9.17, 23.697], [7.631, 6.894, 16.915], [9.084, 0.793, 15.261], [3.923, 2.104, 15.66], [6.091, 3.937, 17.88], [8.62, 2.519, 15.278], [2.6, 8.102, 11.113], [6.486, 9.033, 17.868], [7.618, 0.155, 18.528], [10.527, 7.652, 17.983], [7.129, 2.58, 13.773], [1.371, 9.833, 16.068], [10.349, 8.525, 11.75], [8.691, 6.518, 15.204], [10.616, 2.128, 20.002], [8.178, 4.415, 15.482], [1.24, 9.363, 18.059], [5.308, 6.182, 12.306], [5.145, 7.359, 17.886]]}, "run_times": ["melt and quench of 2 cells with the learned potential PET-MAD, 64 runs (160 atoms): 1,976 to 4,891 s each on 4 vCPUs (AMD EPYC, Intel Xeon).", "r²SCAN relaxation, 128 runs (160 atoms): 357 to 4,882 s each on 16 vCPUs (AMD EPYC, Intel Xeon).", "HSE06 single point, 4 runs (160 atoms): 571 to 777 s each on 16 vCPUs (AMD EPYC)."]}